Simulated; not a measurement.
{"formula": "AgAlP2Se6", "space_group": "C2", "property": "electronic permittivity and Born charges", "method": {"name": "HSE06 perturbation theory, with the ions held, on the structure from r²SCAN+rVV10", "program": "dft", "known_error": "In our tests of HSE06 on 19 crystals without moments, the electronic permittivity was typically 2% from the measured one, and at worst 35% too low."}, "notes": ["The indices and the reflectance, at normal incidence, hold well below the gap and above the vibrations, and the polarisability is by Clausius and Mossotti's relation. A single permittivity is a mean over directions, and the single index and the reflectance follow from the mean electronic permittivity. The principal indices are listed lowest first, and the birefringence is their spread.", "Tensors have x along a and y in the plane of a and b, and a Born tensor is that of the atom at its site's listed position, with a row for each direction of the field. An element's sites are numbered in the structure's order.", "The structure's stability wasn't tested in HSE06.", "The remaining notes are on the crystal's structure and ground state.", "r²SCAN+rVV10 puts Cu's and Ag's filled d levels too high, so such a compound's gap is typically 0.6 to 1.1 eV too narrow, and can close."], "caution": "Some of these results are doubtful; see the notes after them.", "structure": {"cell": {"a": 6.341, "b": 10.994, "c": 7.059, "beta": 106.72}, "sites": [["Ag", "2a", 0, 0, 0], ["Al", "2a", 0, 0.6662, 0], ["P", "4c", 0.0528, 0.3334, 0.1644], ["Se", "4c", 0.2189, 0.5093, 0.2535], ["Se", "4c", 0.225, 0.6756, 0.7502], ["Se", "4c", 0.2465, 0.8146, 0.2508]], "relaxed_in": "r²SCAN+rVV10", "starting_structure": "a calculated one from the Materials Project"}, "values": {"electronic_permittivity": 7.15, "refractive_index": 2.67, "principal_refractive_indices": [2.187, 2.885, 2.889], "birefringence": 0.702, "reflectance_below_the_gap": 0.208, "electronic_polarisability_Å3_per_formula_unit": 37.8, "electronic_permittivity_tensor": [[8.32, 0, -0.03], [0, 8.35, 0], [-0.03, 0, 4.78]], "born_charges_e": [{"site": "Ag", "mean": 1.38, "tensor": [[1.68, 0, -0.01], [0, 1.67, 0], [0.02, 0, 0.79]]}, {"site": "Al", "mean": 3.04, "tensor": [[3.61, 0, -0.01], [0, 3.62, 0], [-0.02, 0, 1.87]]}, {"site": "P", "mean": 1.65, "tensor": [[2.19, -0.53, -0.04], [0.51, 2.2, 0.01], [-0.02, -0.04, 0.56]]}, {"site": "Se1", "mean": -1.29, "tensor": [[-1.59, 0.07, -0.04], [0.06, -1.67, 0.28], [-0.02, 0.08, -0.62]]}, {"site": "Se2", "mean": -1.27, "tensor": [[-1.68, 0, 0.28], [0.02, -1.53, 0.11], [0.09, 0.02, -0.59]]}, {"site": "Se3", "mean": -1.3, "tensor": [[-1.56, -0.05, -0.19], [-0.05, -1.65, -0.19], [-0.05, -0.09, -0.69]]}]}, "ground_state": {"method": "r²SCAN+rVV10", "program": "dft", "energy_above_hull_meV_per_atom": 0, "magnetic_order": "none"}, "notes_on_the_results": {"notes": ["Light that passes straight through the layers has indices of 2.884 and 2.889, which differ by 0.005.", "Where the gap without exact exchange is narrow or closed, as it is here, HSE06's electronic permittivity can be far off."]}, "run_times": {"this_property": ["HSE06 single point (10 atoms, 3×3×3 k-mesh): 19 s on 16 vCPUs (AMD EPYC).", "HSE06 DFPT permittivity and Born charges with their ground state (10 atoms, 3×3×3 k-mesh, further k-points of its own for the field's response): 11 min on 16 vCPUs (AMD EPYC).", "Together these used 2.9 vCPU-hours."]}}